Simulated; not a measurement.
{"material": "amorphous Ga₀.₇Hf₀.₃O₁.₂N₀.₃ on GaN", "family": "amorphous insulators on GaN and silicon carbide", "design": {"channel": "GaN", "host": "Ga", "guest": "Hf", "share": 0.3, "nitrogen": 0.2}, "what": "one cell of amorphous Ga₀.₇Hf₀.₃O₁.₂N₀.₃", "formula": "Ga32Hf14N14O55", "method": "Quenched from the melt with the learned potential PET-MAD, which also gave the vibrations, and relaxed with its cell in r²SCAN (our DFT code). The gap with vibrations is from one snapshot, so its difference from the gap at rest is noisy. A gap is at Γ. It passes over one filled level for every 20 anions, and up to as many empty ones that are spread over fewer than ten atoms. The optical permittivity is from r²SCAN in VASP.", "check_against_measurements": {"summary": "Barriers for holes were compared with 18 photoemission values from three groups, mostly of simple oxides on GaN. A change of insulator within one group's values was 0.63 eV off, against 1.03 eV for predicting no change, but among the metal oxides alone it was hardly better than predicting no change. Barriers for electrons failed the same check (1.6 eV off, no better than no change), and oxynitrides, the interface's own dipole and the other properties are unchecked.", "properties": {"barrier for holes": {"bar": "missed, with an error in a change of 0.63 eV, where 0.5 was allowed and predicting no change gives 1.03", "least_change_taken_as_resolved": "0.65 eV"}}, "failed": {"barrier for electrons": "an error in a change of 1.63 eV, against a bar of 0.50 and 1.60 for predicting no change"}}, "known_limit": "Against 12 measured cases on GaN and SiC, ten of this method's conduction edges were within about 0.8 eV, as often high as low. MgO's was about 3 eV too low, and that of an oxide of Al and Ti 1.5 eV too high. So a change in the barrier for electrons between insulators was no better than predicting none.", "caveats": ["By our own rule, a cell is partly crystallised if its cations' strongest Bragg peak is over half a perfect crystal's. Glassy ones have 0.15 to 0.4 of it, and some lie between.", "The hybrid's gaps of these glasses can miss those of real films by about 2 eV either way. Silica's is 9.9 eV against a measured 8.9 (Afanas'ev and Stesmans, 2000), and MgO's barriers on GaN are 2.3 eV for holes and 0.1 for electrons, against a measured 1.2 and 2.8 (Supardan and colleagues, 2019)."], "quench_ps": 14.7, "partly_crystallised": false, "density_g_cm3": 6.351, "optical_permittivity_zz": 3.958, "gap_ev": {"r2scan": 2.678, "hse06": 3.645, "dielectric_dependent_pbe0": 4.403, "dielectric_dependent_pbe0_with_vibrations": 4.033}, "cations": {"Ga": {"anions_around": 4.125, "median_bond_angstrom": 1.904}, "Hf": {"anions_around": 6.357, "median_bond_angstrom": 2.114}}, "largest_force_left_ev_angstrom": 0.025, "structure_from_learned_potential": {"lattice_angstrom": [[11.469, 0.0, 0.0], [0.0, 11.469, 0.0], [0.0, 0.0, 11.469]], "sites_fractional": [["N", 0.7536, 0.6207, 0.0338], ["Hf", 0.0429, 0.8998, 0.028], ["Hf", 0.6802, 0.1771, 0.9967], ["O", 0.274, 0.2145, 0.9523], ["O", 0.4016, 0.3554, 0.1248], ["N", 0.9016, 0.4077, 0.6668], ["O", 0.2277, 0.984, 0.3827], ["Ga", 0.9771, 0.4361, 0.2915], ["O", 0.1252, 0.4273, 0.3516], ["O", 0.0768, 0.0126, 0.898], ["N", 0.9125, 0.9264, 0.7276], ["O", 0.2475, 0.1956, 0.2031], ["O", 0.8009, 0.2876, 0.0677], ["O", 0.792, 0.6141, 0.7517], ["O", 0.2127, 0.8494, 0.9415], ["Ga", 0.7664, 0.4487, 0.0082], ["Hf", 0.583, 0.7259, 0.9808], ["O", 0.1687, 0.8636, 0.7048], ["O", 0.3715, 0.9632, 0.7809], ["Hf", 0.402, 0.8901, 0.3727], ["Ga", 0.4678, 0.0103, 0.6602], ["Ga", 0.3056, 0.8115, 0.8073], ["Ga", 0.8501, 0.6759, 0.16], ["Hf", 0.2593, 0.3877, 0.2376], ["Ga", 0.8578, 0.6506, 0.9067], ["O", 0.5671, 0.6077, 0.8598], ["Ga", 0.8423, 0.2666, 0.7389], ["Ga", 0.1737, 0.8861, 0.5122], ["Ga", 0.7529, 0.485, 0.6508], ["O", 0.3418, 0.0199, 0.0425], ["N", 0.3248, 0.6643, 0.7347], ["O", 0.6275, 0.931, 0.3446], ["O", 0.5553, 0.6826, 0.6406], ["O", 0.809, 0.0062, 0.4709], ["N", 0.4047, 0.4317, 0.8788], ["Ga", 0.3134, 0.6642, 0.561], ["O", 0.894, 0.835, 0.1106], ["O", 0.9502, 0.5757, 0.4683], ["O", 0.3817, 0.8085, 0.2052], ["Hf", 0.8968, 0.1661, 0.4602], ["O", 0.9762, 0.7649, 0.9159], ["Ga", 0.6923, 0.7319, 0.7032], ["N", 0.2984, 0.7911, 0.4736], ["O", 0.6196, 0.3899, 0.9783], ["Ga", 0.8142, 0.6607, 0.4464], ["N", 0.026, 0.8221, 0.4947], ["N", 0.7481, 0.0242, 0.9401], ["O", 0.5058, 0.1866, 0.9423], ["Ga", 0.4146, 0.1739, 0.4265], ["Ga", 0.7566, 0.959, 0.7936], ["Ga", 0.7666, 0.9278, 0.0683], ["Ga", 0.5604, 0.6235, 0.4868], ["O", 0.4953, 0.9245, 0.521], ["O", 0.4264, 0.5405, 0.5379], ["O", 0.6413, 0.8338, 0.1172], ["Ga", 0.1898, 0.5727, 0.7326], ["O", 0.1833, 0.4303, 0.0633], ["Ga", 0.9844, 0.4853, 0.7859], ["Ga", 0.0255, 0.8047, 0.7634], ["O", 0.5023, 0.6044, 0.0976], ["O", 0.5796, 0.1715, 0.4524], ["Hf", 0.4004, 0.1765, 0.0957], ["Hf", 0.8985, 0.18, 0.18], ["N", 0.1873, 0.5433, 0.5597], ["O", 0.5716, 0.1749, 0.1488], ["Ga", 0.0181, 0.0706, 0.744], ["Ga", 0.921, 0.9263, 0.5618], ["O", 0.3214, 0.5408, 0.2663], ["O", 0.9522, 0.1937, 0.8149], ["O", 0.7613, 0.0601, 0.1621], ["O", 0.5113, 0.1757, 0.693], ["O", 0.0045, 0.0812, 0.5735], ["Hf", 0.4682, 0.5475, 0.7401], ["O", 0.1529, 0.2965, 0.5536], ["Ga", 0.4805, 0.4611, 0.025], ["O", 0.0087, 0.0589, 0.1154], ["Hf", 0.5325, 0.3005, 0.8094], ["O", 0.7064, 0.5487, 0.5069], ["O", 0.3486, 0.1068, 0.5569], ["Hf", 0.636, 0.1005, 0.2927], ["O", 0.7054, 0.2492, 0.8275], ["O", 0.9238, 0.3461, 0.4186], ["O", 0.3495, 0.3216, 0.3938], ["Hf", 0.1484, 0.057, 0.245], ["N", 0.0374, 0.6404, 0.7189], ["Ga", 0.648, 0.7834, 0.275], ["O", 0.3545, 0.351, 0.6607], ["N", 0.9209, 0.4853, 0.9354], ["Ga", 0.3084, 0.4198, 0.5191], ["O", 0.6918, 0.8083, 0.8441], ["Ga", 0.3232, 0.8594, 0.0657], ["O", 0.0096, 0.1325, 0.3242], ["O", 0.9662, 0.5559, 0.1811], ["O", 0.1462, 0.4391, 0.8146], ["O", 0.4384, 0.0726, 0.3005], ["O", 0.4263, 0.7951, 0.9507], ["Ga", 0.6444, 0.1489, 0.6027], ["Ga", 0.051, 0.6724, 0.5516], ["Ga", 0.0244, 0.4526, 0.0583], ["Ga", 0.2546, 0.3739, 0.9222], ["O", 0.6065, 0.4288, 0.7005], ["Ga", 0.2619, 0.2161, 0.6386], ["O", 0.183, 0.1305, 0.7428], ["N", 0.6485, 0.993, 0.6662], ["Hf", 0.2474, 0.051, 0.8842], ["O", 0.165, 0.9031, 0.1521], ["O", 0.7836, 0.1978, 0.3217], ["O", 0.7562, 0.7827, 0.5545], ["Hf", 0.0415, 0.419, 0.5268], ["Ga", 0.6658, 0.9203, 0.5134], ["O", 0.7829, 0.2225, 0.5923], ["N", 0.5197, 0.7141, 0.3573], ["Ga", 0.426, 0.651, 0.2358], ["N", 0.7844, 0.7069, 0.3004], ["O", 0.9955, 0.3308, 0.1681]]}, "structure_after_r2scan": {"lattice_angstrom": [[11.498, 0.147, 0.168], [0.147, 11.45, 0.271], [0.168, 0.271, 11.542]], "sites_fractional": [["N", 0.7548, 0.617, 0.0441], ["Hf", 0.0456, 0.8902, 0.03], ["Hf", 0.6763, 0.1867, 0.981], ["O", 0.2723, 0.2186, 0.9478], ["O", 0.406, 0.3569, 0.1229], ["N", 0.9012, 0.4052, 0.6672], ["O", 0.2334, 0.9888, 0.3588], ["Ga", 0.9807, 0.4229, 0.2843], ["O", 0.1245, 0.4275, 0.3479], ["O", 0.0749, 0.0074, 0.898], ["N", 0.9063, 0.9221, 0.7255], ["O", 0.2518, 0.2083, 0.2047], ["O", 0.8031, 0.2775, 0.0561], ["O", 0.7877, 0.6076, 0.7597], ["O", 0.2217, 0.8501, 0.9458], ["Ga", 0.7686, 0.447, 0.0135], ["Hf", 0.5876, 0.7326, 0.9938], ["O", 0.1462, 0.8703, 0.7128], ["O", 0.362, 0.9641, 0.7804], ["Hf", 0.4142, 0.8943, 0.3727], ["Ga", 0.4668, 0.006, 0.6596], ["Ga", 0.277, 0.8216, 0.7919], ["Ga", 0.8515, 0.6717, 0.1625], ["Hf", 0.2671, 0.3933, 0.2412], ["Ga", 0.8547, 0.6499, 0.9122], ["O", 0.5605, 0.6215, 0.8716], ["Ga", 0.8383, 0.2594, 0.7271], ["Ga", 0.165, 0.8835, 0.4637], ["Ga", 0.7508, 0.4858, 0.6602], ["O", 0.3096, 0.0314, 0.0673], ["N", 0.3152, 0.6725, 0.7344], ["O", 0.6257, 0.9291, 0.3483], ["O", 0.5605, 0.6915, 0.644], ["O", 0.8058, 0.0069, 0.4681], ["N", 0.4036, 0.4388, 0.8792], ["Ga", 0.3112, 0.6677, 0.5602], ["O", 0.8947, 0.8314, 0.1089], ["O", 0.9544, 0.5782, 0.4761], ["O", 0.3848, 0.8132, 0.2159], ["Hf", 0.8983, 0.1625, 0.4488], ["O", 0.9797, 0.7547, 0.9212], ["Ga", 0.6963, 0.7344, 0.7081], ["N", 0.3005, 0.7988, 0.4722], ["O", 0.6253, 0.3922, 0.9845], ["Ga", 0.8176, 0.6605, 0.4511], ["N", 0.0222, 0.8213, 0.4871], ["N", 0.7408, 0.0261, 0.9405], ["O", 0.4999, 0.1963, 0.9363], ["Ga", 0.4195, 0.1768, 0.4265], ["Ga", 0.7544, 0.9586, 0.797], ["Ga", 0.7672, 0.9295, 0.0705], ["Ga", 0.5629, 0.6243, 0.4956], ["O", 0.4971, 0.9187, 0.5263], ["O", 0.4274, 0.5451, 0.5491], ["O", 0.6469, 0.8333, 0.1254], ["Ga", 0.1859, 0.5736, 0.7338], ["O", 0.1855, 0.4366, 0.066], ["Ga", 0.9794, 0.4808, 0.7846], ["Ga", 0.0127, 0.7965, 0.766], ["O", 0.5017, 0.604, 0.1015], ["O", 0.5835, 0.1665, 0.4497], ["Hf", 0.4017, 0.1819, 0.0938], ["Hf", 0.8991, 0.172, 0.1708], ["N", 0.1898, 0.546, 0.5618], ["O", 0.5752, 0.1637, 0.1379], ["Ga", 0.0203, 0.0556, 0.7378], ["Ga", 0.9192, 0.9255, 0.5605], ["O", 0.3261, 0.5442, 0.2715], ["O", 0.9378, 0.1722, 0.8045], ["O", 0.7731, 0.0451, 0.1755], ["O", 0.5106, 0.1675, 0.687], ["O", 0.0042, 0.0768, 0.5653], ["Hf", 0.4698, 0.5679, 0.7536], ["O", 0.162, 0.305, 0.5575], ["Ga", 0.4852, 0.4662, 0.0205], ["O", 0.0167, 0.0563, 0.1049], ["Hf", 0.5126, 0.3013, 0.7888], ["O", 0.7093, 0.5502, 0.5148], ["O", 0.3483, 0.1024, 0.5534], ["Hf", 0.6416, 0.0996, 0.2888], ["O", 0.693, 0.2519, 0.8102], ["O", 0.9281, 0.3431, 0.4197], ["O", 0.3557, 0.3287, 0.3998], ["Hf", 0.1569, 0.0602, 0.2193], ["N", 0.0313, 0.6377, 0.7176], ["Ga", 0.6533, 0.7828, 0.2809], ["O", 0.3585, 0.3366, 0.6674], ["N", 0.9203, 0.4841, 0.936], ["Ga", 0.3131, 0.4212, 0.5295], ["O", 0.7044, 0.8025, 0.8498], ["Ga", 0.3215, 0.8633, 0.0762], ["O", 0.0136, 0.1269, 0.3118], ["O", 0.9689, 0.5516, 0.1796], ["O", 0.1441, 0.4394, 0.8184], ["O", 0.4452, 0.0781, 0.3029], ["O", 0.4467, 0.8245, 0.9809], ["Ga", 0.6476, 0.1429, 0.599], ["Ga", 0.0524, 0.6726, 0.553], ["Ga", 0.0263, 0.455, 0.0552], ["Ga", 0.2552, 0.3804, 0.9254], ["O", 0.5972, 0.4402, 0.7045], ["Ga", 0.2625, 0.2085, 0.6373], ["O", 0.177, 0.1299, 0.7448], ["N", 0.6476, 0.9853, 0.6678], ["Hf", 0.2411, 0.0547, 0.8891], ["O", 0.16, 0.8866, 0.1561], ["O", 0.7858, 0.2013, 0.3124], ["O", 0.764, 0.7817, 0.5571], ["Hf", 0.0413, 0.4203, 0.5216], ["Ga", 0.6664, 0.9172, 0.5159], ["O", 0.7829, 0.2195, 0.583], ["N", 0.5236, 0.7129, 0.3616], ["Ga", 0.4314, 0.6538, 0.2427], ["N", 0.79, 0.7044, 0.3042], ["O", 0.9915, 0.3263, 0.1613]]}, "run_times": ["r²SCAN and HSE06 on the channel's crystal in our DFT code (4 atoms): 11 s on 16 vCPUs (Intel Xeon).", "melt, quench and vibrations of the glass with PET-MAD, 6 runs (115 atoms): 919 to 2,031 s each on 4 vCPUs (AMD EPYC, Intel Xeon).", "r²SCAN relaxation of the glass in our DFT code, 6 runs (115 atoms): 330 to 796 s each on 16 vCPUs (Intel Xeon).", "levels of the glass in our DFT code, once with HSE06 and twice with dielectric-dependent PBE0, 6 runs (115 atoms): 589 to 948 s each on 16 vCPUs (Intel Xeon).", "melt and quench of the insulator on the channel with PET-MAD, 10 runs (301 atoms): 1,231 to 2,508 s each on 16 vCPUs (AMD EPYC).", "r²SCAN relaxation of the stack in our DFT code, 10 runs (391 atoms): 452 to 1,225 s each on 16 vCPUs (AMD EPYC, Intel Xeon)."]}